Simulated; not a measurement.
{"formula": "(NH4)2SrFe(CN)6·2H2O", "space_group": "C2/c", "property": "Seebeck coefficient against doping and temperature", "of": {"carriers": "electrons"}, "method": {"name": "Boltzmann equation at a constant relaxation time, on r²SCAN's bands with spin–orbit coupling and without rVV10", "program": "The DFT code and BoltzTraP2 26.3.1", "known_error": "In our only tests with gaps over 1 eV in r²SCAN, on three oxides and TiCoSb, whose gaps reach 2.2 eV, it fell short of all 14 measured coefficients, typically by a third. Our checks add no k-points between the lines that a note describes, so a value can occasionally be off by several times what they show, above all where many bands cross near an edge, as in a supercell."}, "notes": ["Each mass is that of one parabolic band with as many electrons and the same conductivity or Seebeck coefficient.", "The values without an axis are for grains of all orientations side by side. In so low a symmetry the axes are the conductivity's principal ones, which are found anew at each doping and temperature.", "While one sign of carrier conducts, the coefficient depends on how the relaxation time changes with energy, and not on its length. The second set of values has scattering in proportion to the density of states, which in doped crystals missed measurements by more, nearly always falling short, and sometimes had the wrong sign.", "The highest power factor is sought among the dopings of 10¹⁷ to 10²¹ per cm³ that give the coefficient the carriers' own sign, and leave the Fermi level within 0.5 eV of the gap.", "Doping only moves the Fermi level in the static crystal's bands, which is crude at 10²¹ per cm³. Phonon drag and polarons are left out, and whether the crystal can be so doped or so heated isn't calculated.", "The remaining notes are on the crystal's structure and ground state.", "The gap in r²SCAN+rVV10 is typically 20 to 30% too narrow, by our tests."], "caution": "Some of these results are doubtful; see the notes after them.", "structure": {"cell": {"a": 12.103, "b": 7.413, "c": 15.05, "beta": 106.61}, "sites": [["Sr", "4e", 0, 0.2341, 0.25], ["Fe", "4c", 0.25, 0.25, 0], ["C", "8f", 0.138, 0.0868, 0.935], ["C", "8f", 0.1543, 0.3198, 0.0726], ["C", "8f", 0.1876, 0.4335, 0.9145], ["O", "8f", 0.1913, 0.0635, 0.2538], ["N", "8f", 0.0675, 0.0159, 0.3953], ["N", "8f", 0.0984, 0.3685, 0.1201], ["N", "8f", 0.1107, 0.2423, 0.5738], ["N", "8f", 0.1549, 0.449, 0.3614], ["H", "8f", 0.0594, 0.1545, 0.5976], ["H", "8f", 0.0891, 0.2274, 0.5032], ["H", "8f", 0.0969, 0.3739, 0.5907], ["H", "8f", 0.1959, 0.2077, 0.6021], ["H", "8f", 0.2292, 0.0254, 0.7994], ["H", "8f", 0.237, 0.0644, 0.2104]], "relaxed_in": "r²SCAN+rVV10", "starting_structure": "a measured one from the Crystallography Open Database"}, "values": {"net_doping_per_cm3": [1e+18, 1e+19, 1e+20, 1e+21], "seebeck_coefficient_microvolt_per_K": {"300 K": [-704, -505, -307, -113], "600 K": [-761, -563, -364, -166], "900 K": [-799, -601, -403, -205]}, "seebeck_coefficient_with_scattering_by_density_of_states_microvolt_per_K": {"300 K": [-672, -473, -276, -89], "600 K": [-738, -540, -341, -144], "900 K": [-777, -579, -380, -182]}, "seebeck_coefficient_by_axis_microvolt_per_K": {"best conducting": {"300 K": [-704, -505, -307, null], "600 K": [null, null, null, null], "900 K": [null, null, null, null]}, "second": {"300 K": [-702, -504, -306, -114], "600 K": [-767, -569, -371, -175], "900 K": [-815, -616, -418, -223]}, "third": {"300 K": [-706, -507, -308, -110], "600 K": [-768, -570, -371, -176], "900 K": [-820, -621, -423, -229]}}, "conductivity_over_relaxation_time_1e18_per_ohm_m_s": {"300 K": [0.004, 0.04, 0.39, null], "600 K": [null, null, null, null], "900 K": [null, null, null, null]}, "conductivity_over_relaxation_time_by_axis_1e18_per_ohm_m_s": {"best conducting": {"300 K": [0.0081, 0.081, 0.79, null], "600 K": [null, null, null, null], "900 K": [null, null, null, null]}, "second": {"300 K": [0.0023, 0.023, 0.22, 1.7], "600 K": [0.0013, 0.013, 0.13, 1.1], "900 K": [0.00088, 0.0088, 0.087, 0.79]}, "third": {"300 K": [0.0016, 0.016, 0.16, 1.3], "600 K": [0.00094, 0.0094, 0.093, 0.8], "900 K": [0.00064, 0.0064, 0.064, 0.58]}}, "fermi_level_above_the_conduction_band_bottom_eV": {"300 K": [-0.16, -0.1, -0.04, 0.03], "600 K": [-0.38, -0.26, -0.14, -0.01], "900 K": [-0.61, -0.44, -0.26, -0.07]}, "conductivity_mass_in_electron_masses": {"300 K": [7.0, 7.0, 7.2, null], "600 K": [null, null, null, null], "900 K": [null, null, null, null]}, "seebeck_mass_in_electron_masses": {"300 K": [5.1, 5.1, 5.0, 4.2], "600 K": [4.0, 4.0, 3.9, 3.5], "900 K": [3.6, 3.6, 3.5, 3.3]}, "highest_power_factor_over_relaxation_time_1e10_W_per_m_K2_s": {"300 K": null, "600 K": null, "900 K": null}, "doping_at_that_power_factor_per_cm3": {"300 K": null, "600 K": null, "900 K": null}, "seebeck_coefficient_at_that_power_factor_microvolt_per_K": {"300 K": null, "600 K": null, "900 K": null}, "gap_of_these_bands_eV": 4.71}, "ground_state": {"method": "r²SCAN+rVV10", "program": "dft", "energy_above_hull_meV_per_atom": 127, "magnetic_order": "none"}, "notes_on_the_results": {"notes": ["The electrons are so heavy that they may hop rather than move in bands, which the calculation assumes.", "The bands have a gap of 4.71 eV, against a gap of 4.72 eV without spin–orbit coupling.", "The sums count the calculated bands' states within 1.2 eV of the band edges, with BoltzTraP2's limit on the Fermi function's argument (fd._FD_XMAX) set to 60. For the second set, our script finds the mean squared velocity at each energy in bins of 0.005 meV, on up to eight randomly shifted k-meshes.", "BoltzTraP2 interpolated the bands from 257 k-points that symmetry leaves distinct, and misses further points near the edges by about 1 meV. The crystal's lattice planes lie up to 14.4 Å apart, so each k-point near a band edge was put on a line of 16 across the zone, at right angles to those planes. As a check, the sums were repeated with lines of half as many, and with a Fourier series that is smoother from one line to the next, each time with other random shifts. That changes the given tables of Seebeck coefficients and conductivities by 5% or less, with a coefficient's size taken as at least 86 μV/K and at most 500. Any that it changes by over 5%, or doesn't give, is null, as is an axis's coefficient wherever its conductivity is. So is any mass or power factor that rests on one, or itself changes by over 10%, or whose best doping isn't settled."]}, "run_times": {"this_property": ["r²SCAN single point, 2 runs (60 atoms): 13 s (18 k-points) and 18 s (60 k-points) on 16 vCPUs (AMD EPYC).", "r²SCAN single point with band energies, 2 runs (60 atoms, 18 k-points): 11 s (bands at 10 k-points) and 25 s (bands at 53 k-points) on 16 vCPUs (AMD EPYC).", "r²SCAN+SOC single point with band energies, 2 runs (60 atoms, 18 k-points): 35 s (bands at 46 k-points) and 68 s (bands at 21 k-points) on 16 vCPUs.", "r²SCAN+SOC single point with band energies, 2 runs (60 atoms, 18 k-points, bands at 110 k-points): 4.6 to 5.7 min each on 16 vCPUs (Intel Xeon).", "BoltzTraP2, band interpolation and Boltzmann transport, 3 runs (60 atoms, 29 bands): from 37 s (133 irreducible k-points) to 59 s (257 irreducible k-points) on 4 vCPUs (Intel Xeon), summing to 2.6 min.", "Together these used 3.7 vCPU-hours."]}}